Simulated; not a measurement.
{"formula": "Li8N2Po", "space_group": "I4_1md", "property": "spin–orbit splittings at the band edges", "method": {"name": "r²SCAN with spin–orbit coupling", "program": "dft", "known_error": "In our tests on 11 semiconductors with no atom heavier than tellurium, r²SCAN's split-off energies were typically 5% under the measured ones (in Carrier and Wei, arXiv:cond-mat/0403409), while its gaps are usually too narrow, and its spin splittings have had only one test against measurement (Sakano et al., arXiv:1205.3005)."}, "notes": ["The bands, and so the gap, were made self-consistent with spin–orbit coupling, with no atom moved.", "The remaining notes are on the crystal's structure and ground state.", "Nearly all the compounds of Po from which the hull is built are copies of like elements' compounds, so a missing competing phase is likelier than usual.", "Without spin–orbit coupling, the gap in r²SCAN of a compound of Pb, Bi or Po can be far wider than the real one, as it is in PbTe and Bi₂Te₃.", "With spin–orbit coupling a gap in r²SCAN is usually too narrow, so it needn't be nearer the real one than the gap without."], "values": {"r²SCAN_gap_without_the_coupling_eV": 2.47, "r²SCAN_gap_with_the_coupling_eV": 2.26, "valence_top_at": "Γ", "conduction_bottom_at": "Γ", "valence_spin_splitting_meV": 0, "valence_spin_splitting_coefficient_α_eV_Å": "under 0.05", "conduction_spin_splitting_meV": 2, "conduction_spin_splitting_coefficient_α_eV_Å": 0.14}, "structure": {"cell": {"a": 7.234, "c": 10.31}, "sites": [["Li", "4a", 0, 0, 0], ["Li", "4a", 0, 0, 0.4163], ["Li", "8b", 0, 0.1543, 0.1812], ["Li", "16c", 0.1852, 0.25, 0.5439], ["N", "8b", 0, 0.2695, 0.3733], ["Po", "4a", 0, 0, 0.7278]], "relaxed_in": "r²SCAN", "starting_structure": "a guess, made by putting other elements into another crystal's structure, with its cell estimated from like compounds, by learned potentials and a fit to DFT's volumes"}, "ground_state": {"method": "r²SCAN", "program": "dft", "energy_above_hull_meV_per_atom": 0, "magnetic_order": "none"}, "notes_on_the_results": {"notes": ["Without the coupling, the valence edge at Γ has three levels within 16 meV. With it, the second pair of levels there lies 14 meV lower than the first, and the third 543 meV lower. The closest fit to one threefold level has a split-off energy of 536 meV. That doesn't count as a value, since without the coupling another level lies 773 meV lower, and the coupling here may be strong enough to mingle the two.", "Without the coupling, the conduction edge isn't a threefold level that lies clear of the other bands, so it gets no split-off energy.", "Spins at the valence edge: the band's two branches lie within 1 meV of each other. Near Γ they have no splitting that is linear in k, or one with a coefficient under 0.05 eV Å.", "Spins at the conduction edge: the band's two branches lie 1.8 meV apart. The edge lies 0.006 Å⁻¹ from Γ, where time reversal makes them meet, and under 1 meV lower than the band there. Near Γ they part by 2αk, with a linear coefficient α of 0.14 eV Å across [0 0 1] and next to nothing along it. The spins circle round the point at right angles to k, in Rashba's pattern. Their component along any one axis makes up at most 50% of their squared length, with each direction of k weighted by its splitting squared. Rashba's pattern makes up 100% of the spins' squared length, with the same weights."]}, "run_times": {"this_property": ["r²SCAN+SOC single point with band energies (22 atoms, 75 k-points, with a search for the band edges over many further k-points): 4.1 min on 16 vCPUs (Intel Xeon)."]}}